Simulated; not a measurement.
{"formula": "Ti2TaPd8", "space_group": "C2/m", "property": "orbital make-up of the electronic states", "method": {"name": "r²SCAN, with Löwdin's projections of the states", "program": "our DFT code", "known_error": "In our tests on 61 crystals, our DFT code and VASP agreed within 0.05 eV on a centre and 1 point on a share nine times in ten, but another choice of orbitals often changes a share by 10 to 60% of itself, and typically moves a centre by 0.1 eV, or by 0.3 for an early metal's d and 0.7 for a metal's p."}, "notes": ["Our DFT code projects the states on free atoms' orbitals, made orthogonal by Löwdin's method, and our own script averages over energy, so counts and shares are approximate.", "A shell's centre is the mean energy of the middle 80% of its filled states, over all its element's atoms, and its marks are the means around their 10% and 90% points. Its count includes its share of the bonds, so a formally empty shell has one too.", "Energies are from the Fermi level, and states are counted down to −12 eV, or −17 for Ti 3d and Ta 5d. A shell may have gaps between its marks, so its centre is a mean and needn't be a level. Weight in a distant band can pull a mark far out, and the centre too.", "Densities of states are of both spins, and are converged to about 5%, except beside narrow peaks and in dips. Those at the Fermi level are averaged over about 0.1 eV, so beside a steep edge they take in its tail.", "The rest of the states lies in shells that aren't named, such as most elements' outer s, or in no orbital, as between the atoms. Most metals' empty p shells aren't projected on, so their neighbours' counts and shares take in part of that weight.", "These states are calculated without spin–orbit coupling, which would split Ta 5d."], "values": {"filled_shells": {"Ti 3d": {"electrons_per_atom": 2.7, "centre_eV": -2.45, "lower_mark_eV": -5.1, "upper_mark_eV": -0.3}, "Ta 5d": {"electrons_per_atom": 3.7, "centre_eV": -3.06, "lower_mark_eV": -5.4, "upper_mark_eV": -0.4}, "Pd 4d": {"electrons_per_atom": 9.2, "centre_eV": -3.44, "lower_mark_eV": -5.2, "upper_mark_eV": -1.6}}, "states_at_the_fermi_level_per_eV_per_atom": 0.46, "mean_states_per_eV_per_atom_in_ranges_from_the_fermi_level": {"−1.5 to 0 eV": 0.69, "−0.3 to 0 eV": 0.52, "0 to 0.3 eV": 0.47, "0 to 1.5 eV": 0.74}, "shares_at_the_fermi_level_percent": {"Ti 3d": 33, "Pd 4d": 28, "Ta 5d": 13, "the rest": 26}, "states_at_the_fermi_level_per_eV_per_atom_of_its_element": {"Ti 3d": 0.85, "Ta 5d": 0.64, "Pd 4d": 0.18}}, "structure": {"cell": {"a": 13.968, "b": 3.958, "c": 6.382, "beta": 109.29}, "sites": [["Ti", "4i", 0.2825, 0, 0.3408], ["Ta", "2a", 0, 0, 0], ["Pd", "4i", 0.1051, 0, 0.4522], ["Pd", "4i", 0.1785, 0, 0.9138], ["Pd", "4i", 0.3555, 0, 0.8051], ["Pd", "4i", 0.4603, 0, 0.2677]], "relaxed_in": "r²SCAN", "starting_structure": "a calculated one from the Alexandria database"}, "ground_state": {"method": "r²SCAN", "program": "our DFT code", "energy_above_hull_meV_per_atom": 54, "magnetic_order": "none"}, "notes_on_the_results": {"notes": ["Within 1.5 eV of the Fermi level the density of states, per eV and atom and averaged over about 0.1 eV, is highest (1.30) at the upper end of that range. Within 1.5 eV of the Fermi level it is lowest (0.46) at +0.05 eV."]}, "run_times": {"this_property": ["Our DFT code, r²SCAN single point with density of states (11 atoms, 486 k-points, 3,179-point k-mesh for the density of states): 69 s on 16 vCPUs (AMD EPYC)."]}}